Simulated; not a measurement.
{"formula": "Na2PuAgSb2", "space_group": "Pmc2_1", "property": "magnetic ground state among collinear orders", "method": {"name": "r²SCAN+rVV10", "program": "dft", "known_error": "On compounds of Ce, Yb and the actinides in our tests, it told rightly whether a magnet has a net moment or is an antiferromagnet in 29 of 41, and gave moments to 30 of 43 that have no magnetic order."}, "notes": ["The moments are spins alone, and a site's is that within a sphere whose radius is about 0.4 of its atom's shortest bond.", "A label such as Sb1 counts that element's sites, in the structure's order.", "The values with spin–orbit coupling rest on a further run, with no atom moved and the spins started along c. All the others leave it out. A small change in an actinide's spin doesn't show that the coupling matters little.", "A partly filled 5f shell has several states in r²SCAN, and a calculation can end in one that is up to 0.1 eV per atom above the lowest, with another gap and another ranking of the magnetic orders. In our tests, r²SCAN's volumes for metals with moments on plutonium ran from 6% too small to 10% too large.", "The moments on plutonium are the spins alone, without the orbital moment, which opposes the spin and is usually as large or larger. The real moments on plutonium, and their order, may be quite different, and in many such metals they vanish. With five 5f electrons plutonium's real moment is about 1 μB at most, and with six it is zero, so a larger spin here doesn't mean a larger real moment.", "DFT can miss strong correlation in the 5f bands of plutonium, so the real states at the Fermi level may be quite different.", "r²SCAN+rVV10 can give a metal moments that are too large, or that the real one lacks, and can choose the wrong order."], "caution": "Some of these results are doubtful; see the notes after them.", "structure": {"cell": {"a": 4.665, "b": 8.887, "c": 7.594}, "sites": [["Na", "2a", 0, 0.1588, 0], ["Na", "2b", 0.5, 0.0708, 0.3235], ["Pu", "2a", 0, 0.4593, 0.3615], ["Ag", "2b", 0.5, 0.3157, 0.7073], ["Sb", "2a", 0, 0.1726, 0.5954], ["Sb", "2b", 0.5, 0.3765, 0.0864]], "relaxed_in": "r²SCAN+rVV10", "starting_structure": "a calculated one from the Alexandria database"}, "values": {"magnetic_order": "antiferromagnetic", "kind_of_order_is_decided_in_this_method": true, "net_moment_μB_per_formula_unit": 0.0, "site_moments_μB": {"Pu": [5.02, -5.02], "Sb1": [0.06, -0.06], "Sb2": [0.11, -0.11]}, "with_spin_orbit": {"sizes_of_spin_moments_μB": {"Pu": 4.8}}, "without_it_on_the_same_k_points": {"sizes_of_spin_moments_μB": {"Pu": 5.03}}, "list_of_orders": [{"order": "the ground state's order (spins opposed in none of the Pu–Pu pairs at 3.87 Å, none at 4.66 Å and all at 8.89 Å)", "energy_meV_per_magnetic_atom": -4.6}, {"order": "parallel spins", "energy_meV_per_magnetic_atom": 0}, {"order": "spins opposed in half of the Pu–Pu pairs at 3.87 Å, none at 4.66 Å and none at 8.89 Å", "energy_meV_per_magnetic_atom": 22}, {"order": "spins opposed in half of the Pu–Pu pairs at 3.87 Å, all at 4.66 Å and none at 8.89 Å", "energy_meV_per_magnetic_atom": 23}, {"order": "spins opposed in all of the Pu–Pu pairs at 3.87 Å, none at 4.66 Å and none at 8.89 Å", "energy_meV_per_magnetic_atom": 29}]}, "ground_state": {"method": "r²SCAN+rVV10", "program": "dft", "energy_above_hull_meV_per_atom": 9}, "notes_on_the_results": {"notes": ["By their coarse meshes of k-points, the list's energies can be several meV off.", "Spins are parallel out to 7.59 Å, and opposed in all of the Pu–Pu pairs at 8.89 Å and in none at 8.91 Å. The spins form alternating (210) layers, 2.3 Å apart.", "This is the lowest state found from 12 collinear starts. The list's distances and energies, per Pu, are from rougher runs with fewer k-points, on the structure relaxed from parallel spins. With the full k-points, and relaxed only where that promised a gain, this state lies 4.9 meV per Pu below parallel spins. Relaxing this order promised next to no gain, so its structure is the one to which the parallel start relaxed. The list leaves out further states, from +31 up.", "Spin–orbit coupling takes the ground state's density of states at the Fermi level from 0.23 to 0.11 per eV per atom."]}}